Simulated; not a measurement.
{"material": "amorphous Ta₂O₅", "defect": "Hf in place of Ta", "method": "These results are calculated by density functional theory, in the hybrid HSE06 unless a key names another functional. The film is modelled by 6 periodic cells, with no surface, which were chosen from 8 for a low energy and a wide gap. First the learned potential PET-MAD-S 1.6 quenched them from the melt at about 70 K/ps, with springs to keep hot anions from pairing. r²SCAN then aged each by keeping whichever of over 100 local disturbances lowered it, and r²SCAN+rVV10 relaxed it to zero stress. Plain r²SCAN then relaxed its atoms once more. Each site is a random Ta atom of a cell. The film only relaxes about the defect, and isn't melted or annealed with it, so an impurity that was there during growth may be bonded otherwise. Our plane-wave PAW DFT code relaxed each charge at fixed volume and spin, first in r²SCAN (500 eV) from distorted starts and from the neighbouring charges' structures, and then in HSE06 (450 eV) from the best of those, at Γ. Spin–orbit coupling and zero-point motion are left out. Charged cells have Kumagai and Oba's correction, and vertical levels that of Gake et al., both in our own code, with the film's dielectric constants from perturbation theory in r²SCAN, at Γ in one to three of its cells.", "known_error": "In our tests, mostly on vacancies, H and main-group guests in oxides and nitrides, a site's thermodynamic level in HSE06 moved by 0.05 eV in VASP at the same structures (root mean square), by 0.2 in a cell four times as large, and by 0.2 with 60% more starts, which moved a mean of six sites by 0.1. Most hardly moved, and a few by 1 eV or more. Those starts moved HSE06's vertical levels by 0.4 eV, and formation energies in both HSE06 and r²SCAN by 0.2, apart from two sites in Si₃N₄. Where we compared them, HSE06's gaps of such cells lay from about 1.5 eV under measured ones (SiO₂ and AlN) to about 1 over (Nb₂O₅), so whether a level near an edge is in a real film's gap isn't settled.", "check_against_measurements": "In HSE06, eleven vertical levels in amorphous oxides were 0.9 eV from measured absorption, photoemission and detrapping energies (root mean square), which misses our bar of 0.6, though an absorption also has the attraction that these leave out. The error in a change was 1.2 eV, against 2.1 for predicting none. HSE06's thermodynamic levels in two silicate glasses failed against redox potentials in melts: under 80% of pairs were in order, and changes were worse than predicting none. A melt compensates each charge and these cells don't, and the errors follow the defect's charge, by about 1 eV for each unit.", "definitions": "A level is the Fermi level at which two relaxed charges are equal in energy, whatever barrier lies between them. A vertical level keeps the atoms of its first charge, and has no attraction between electron and hole. Each method's edges are its own highest filled and lowest empty levels of the same cell with nothing added. They can be tail states, and they and the film's own traps can lie on the miscoordinated atoms that a fast quench leaves. U is the level at which a charge gains an electron less that at which it loses one. It is given only at sites where every carrier is on or beside the defect, and the spin on the Hf changes in both steps with no bond between anions made or broken, so its mean needn't be the difference of the mean levels. A carrier counts as spread if under about half of it lies in a sphere of 15 atoms' volume. So small a cell can't hold a shallow, hydrogen-like state. A state with no unpaired electron is spin-restricted. Each method has its own state of each charge, which is the lowest that it found, except that one with a spread carrier has to be 0.7 eV lower to count, and one with a carrier trapped elsewhere 0.5 eV. Charges that weren't tried can be lower, as the film itself can trap further carriers. A bond is any contact within 0.45 Å of the covalent radii's sum that no third atom bridges at over 80°. Formation energies have the Fermi level at the method's own valence edge, and exchange atoms with hcp Hf and bcc Ta. They leave out what the glass itself gained, where undoing the defect shows a gain. If the Hf held all the change, its formal valence would be the charge plus 5. An atom's spin or share is that in its Voronoi cell.", "charges_tried": ["0", "−1", "−2"], "site": "5 of 6", "place_angstrom": [4.54, 1.67, 2.87], "bonds_of_the_Ta_that_was_there_in_r2scan": "O at 1.80, O at 1.88, O at 1.91, O at 2.03, O at 2.03 Å", "the_host_cells_atoms_by_number_of_bonds_in_r2scan": {"O": {"2": 46, "3": 28, "4": 1}, "Ta": {"5": 4, "6": 22, "7": 4}}, "structure_before_relaxing_made_from_the_r2scan_host": {"lattice_angstrom": [[11.188, -0.169, 0.145], [-0.169, 11.082, -0.002], [0.145, -0.003, 11.201]], "positions_angstrom": {"O1": [6.1, 0.51, 3.44], "O2": [3.11, 2.19, 7.35], "O3": [4.38, 4.87, 0.02], "O4": [6.13, 5.09, 5.58], "O5": [0.82, 10.47, 2.0], "O6": [4.6, 9.61, 4.82], "O7": [9.09, 10.78, 1.97], "O8": [0.57, 0.98, 8.39], "O9": [0.73, 4.13, 7.54], "O10": [9.71, 7.68, 3.4], "O11": [3.5, 2.63, 1.59], "O12": [9.59, 8.35, 9.29], "O13": [4.01, 9.97, 1.25], "O14": [8.76, 10.92, 9.41], "O15": [4.6, 9.09, 10.07], "O16": [3.33, 5.51, 2.93], "O17": [3.1, 0.1, 9.02], "O18": [5.71, 1.5, 1.23], "O19": [4.59, 2.23, 10.13], "O20": [6.05, 4.83, 8.09], "O21": [6.39, 0.8, 9.21], "O22": [9.71, 0.14, 6.88], "O23": [9.81, 6.3, 5.38], "O24": [10.11, 3.0, 6.06], "O25": [3.86, 6.84, 5.2], "O26": [0.37, 4.98, 4.87], "O27": [10.15, 3.55, 3.37], "O28": [6.95, 10.17, 12.5], "O29": [2.79, 3.98, 9.33], "O30": [-0.03, 6.55, 7.56], "O31": [8.14, 2.35, 8.05], "O32": [9.14, 8.61, 0.85], "O33": [0.93, 9.66, 8.52], "O34": [7.57, 3.11, 5.21], "O35": [7.09, 9.66, 7.77], "O36": [0.01, 6.6, 10.35], "O37": [0.49, 1.55, 3.14], "O38": [0.89, 6.17, 2.88], "O39": [8.79, 1.08, 3.94], "O40": [1.52, 7.44, 5.15], "O41": [5.89, 5.18, 2.36], "O42": [2.36, 9.25, 3.44], "O43": [8.45, 7.59, 7.0], "O44": [1.82, 1.86, 10.88], "O45": [2.09, 7.64, 9.39], "O46": [1.74, 10.23, 5.74], "O47": [2.69, 7.3, 1.06], "O48": [7.92, 6.28, 9.79], "O49": [4.79, 10.83, 7.16], "O50": [7.19, 0.45, 6.14], "O51": [6.9, 3.79, 10.48], "O52": [0.43, 8.21, 1.3], "O53": [1.65, 4.66, 0.56], "O54": [2.71, 4.32, 5.5], "O55": [5.72, 6.98, 11.16], "O56": [10.16, 5.57, 1.59], "O57": [7.99, 1.14, 0.3], "O58": [3.09, 0.8, 3.71], "O59": [7.5, 2.82, 2.52], "O60": [0.53, 1.07, 5.44], "O61": [8.24, 5.35, 3.58], "O62": [7.25, 9.03, 10.39], "O63": [5.06, 3.07, 3.88], "O64": [3.33, 8.65, 7.23], "O65": [7.87, 9.23, 5.02], "O66": [10.68, -0.37, -0.19], "O67": [5.18, 7.85, 2.11], "O68": [5.91, 7.12, 8.54], "O69": [3.61, 5.64, 7.52], "O70": [5.64, 2.48, 7.24], "O71": [10.62, 9.77, 4.23], "O72": [2.04, 9.85, 10.88], "O73": [10.64, 8.9, 6.71], "O74": [8.71, 4.79, 7.34], "O75": [5.92, 7.94, 6.22], "Ta76": [8.67, 10.23, 11.2], "Ta77": [6.48, 2.0, 10.72], "Ta78": [6.83, 4.14, 3.71], "Ta79": [2.9, 3.38, -0.1], "Ta80": [3.0, 8.69, 5.35], "Ta81": [2.57, 3.99, 7.44], "Ta82": [1.21, 0.3, 10.06], "Ta83": [7.77, 7.99, 8.67], "Ta84": [10.18, 5.46, 3.55], "Ta85": [0.65, 6.26, 0.85], "Ta86": [8.11, 0.46, 7.83], "Ta87": [3.06, 9.19, 9.05], "Ta88": [5.53, 8.94, 0.55], "Ta89": [11.35, 10.69, 7.07], "Ta90": [5.21, 6.3, 6.72], "Ta91": [6.24, 5.57, 9.9], "Ta92": [4.51, 6.12, 1.58], "Ta93": [7.18, 3.6, 6.96], "Ta94": [10.26, 9.18, 2.29], "Ta95": [4.57, 1.22, 8.19], "Ta96": [10.3, 2.02, 4.45], "Ta97": [7.61, 0.88, 2.38], "Ta98": [10.47, 4.8, 6.7], "Ta99": [0.14, 7.77, 8.89], "Ta100": [9.44, 8.26, 5.37], "Ta101": [1.36, 0.01, 3.9], "Ta102": [2.2, 5.79, 4.43], "Ta103": [6.16, 9.85, 5.91], "Ta104": [2.3, 9.15, 1.49], "Hf105": [4.54, 1.67, 2.87]}}, "gap_in_hse06_ev": 4.89, "gap_in_r2scan_ev": 3.77, "levels": [{"charges": "0/−1", "above_valence_edge_in_hse06_ev": 0.69, "below_conduction_edge_in_hse06_ev": 4.2, "above_valence_edge_in_r2scan_ev": 0.0, "notes_on_hse06": ["Here the spin changes on the atoms beside the Hf, and hardly on the Hf itself."]}, {"charges": "−1/−2", "above_valence_edge_in_hse06_ev": 4.73, "below_conduction_edge_in_hse06_ev": 0.15, "above_valence_edge_in_r2scan_ev": 3.81, "notes_on_hse06": ["Here a carrier lies mainly on the film's atoms beyond the defect's first neighbours at charge −2, in a trap that the film has anyway or that the defect made."]}], "vertical_levels": [{"from_charge": "0", "to_charge": "−1", "above_valence_edge_in_hse06_ev": 2.33, "below_conduction_edge_in_hse06_ev": 2.56}], "states_in_hse06": [{"charge": "0", "unpaired_electrons": 1, "carriers": "on or beside the defect", "lowest_of_the_charges_tried_at_fermi_levels": "below 0.69 eV", "formation_energy_in_r2scan_ev": 1.22, "bonds_of_the_added_Hf": "O at 1.94, O at 1.98, O at 2.04, O at 2.06, O at 2.07 Å", "atoms_with_most_spin": [{"atom": "O63", "spin": 0.89, "from_the_added_atom_angstrom": 2.0, "bonds": "Hf at 2.04, Ta at 2.17 Å"}], "other_minima": [{"uncorrected_energy_over_this_in_hse06_ev": -0.35, "unpaired_electrons": 1, "carriers": "some trapped elsewhere in the film"}], "unpaired_electrons_tried_in_either_method": [1], "starts": {"HSE06": 4, "r²SCAN": 8}, "largest_force_ev_per_angstrom": 0.028, "relaxed_positions_of_atoms_that_moved_over_0.15_angstrom": {"Hf105": [4.51, 1.49, 2.77]}}, {"charge": "−1", "unpaired_electrons": 0, "lowest_of_the_charges_tried_at_fermi_levels": "above 0.69 eV and below 4.73 eV", "formation_energy_in_r2scan_ev": 1.21, "correction_included_in_hse06_ev": -0.03, "bonds_of_the_added_Hf": "O at 1.91, O at 1.96, O at 2.01, O at 2.08, O at 2.12 Å", "unpaired_electrons_tried_in_either_method": [0], "starts": {"HSE06": 1, "r²SCAN": 7}, "largest_force_ev_per_angstrom": 0.05}, {"charge": "−2", "unpaired_electrons": 1, "carriers": "some trapped elsewhere in the film", "lowest_of_the_charges_tried_at_fermi_levels": "above 4.73 eV", "formation_energy_in_r2scan_ev": 5.02, "correction_included_in_hse06_ev": 0.01, "bonds_of_the_added_Hf": "O at 1.91, O at 1.96, O at 2.01, O at 2.09, O at 2.11 Å", "atoms_with_most_spin": [{"atom": "Ta87", "spin": 0.23, "from_the_added_atom_angstrom": 6.3, "bonds": "O at 1.86, O at 1.87, O at 1.93, O at 2.01, O at 2.19, O at 2.27 Å"}, {"atom": "Ta88", "spin": 0.17, "from_the_added_atom_angstrom": 4.6, "bonds": "O at 1.94, O at 1.95, O at 1.95, O at 2.00, O at 2.04, O at 2.08 Å"}, {"atom": "Ta80", "spin": 0.17, "from_the_added_atom_angstrom": 4.9, "bonds": "O at 1.88, O at 1.93, O at 1.95, O at 2.05, O at 2.07, O at 2.14 Å"}, {"atom": "Ta104", "spin": 0.1, "from_the_added_atom_angstrom": 4.4, "bonds": "O at 1.88, O at 1.95, O at 1.97, O at 2.00, O at 2.08, O at 2.10 Å"}], "other_minima": [{"uncorrected_energy_over_this_in_hse06_ev": 0.07, "unpaired_electrons": 1}], "unpaired_electrons_tried_in_either_method": [1], "starts": {"HSE06": 3, "r²SCAN": 7}, "largest_force_ev_per_angstrom": 0.012}]}